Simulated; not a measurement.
{"fragment": "CH2NH2", "formula": "CH4N", "face": "D0₂₃-ZrAl₃(110)", "about": "Part of a network of reactions for the thermal atomic layer deposition of ZrAl3 on itself. The slab was cut from the crystal at rev-vdW-DF2's lattice (a = 4.007, c = 17.296 Å), and is 8.6 Å thick, with its lowest 57% of atoms held and Al outermost. In rev-vdW-DF2 it had the lowest surface energy of 26 endings of 5 low-index faces that aren't polar, each in its smallest cell, at chemical potentials midway between those of the film's equilibria with its two neighbouring solids. In rev-vdW-DF2's tests of this slab with Cl, CO and an adatom, a finer k-mesh than the energies' moved an energy of adsorption by up to 0.03 eV (1.9%), a wider cell (where the site was the same) by 0.01 eV (0.7%), and more held layers by 0.05 eV (3.6%), where the percentages are of those energies' mean size. The film is taken to be this form of the crystal, though it may grow in another, or be amorphous.", "method": "Plane-wave PAW DFT. rev-vdW-DF2 made the structures and vibrations, from starts that learned potentials proposed, and r²SCAN+rVV10, optB88-vdW and RPBE are single points on those structures. optB88-vdW is close kin to rev-vdW-DF2, so their agreement shows little, and RPBE has no dispersion, so it binds large fragments too weakly. A star marks what is adsorbed. Each fragment is alone in its cell on a clean face, where a film that grows is crowded and rough. Energies are electronic, with no zero-point energy unless they say so. The slab is Al66Zr18, with its lowest 48 atoms held, in a cell of 1.47 nm² by 25 Å, with a dipole correction. Its k-mesh is 2×2 shifted for structures and 3×3 shifted for energies, which are extrapolated from a Gaussian smearing of 0.2 eV. Each energy had a search for lower electronic states. rev-vdW-DF2's also tested for a magnet, and the other methods have spin only where it found one. Free molecules and solids were relaxed in rev-vdW-DF2 too, in cells and meshes of their own, and each method has one cutoff for them and the slab. Atoms count as bonded within 1.22 times the sum of their covalent radii plus 0.1 Å, and hollows of different stacking aren't told apart. Wavenumbers are with the slab held still, so by the reduced mass the stretch of a bond to one of its atoms is too low, by up to about half where that atom is much the lighter.", "search": "The learned potential PET-MAD relaxed 40 starts, which were made by docking it at random sites. It then tried 16 changes to the lowest. Another learned potential relaxed 96 more starts. DFT relaxed 3 of the proposed structures.", "known_errors": ["Against 9 binding energies of H, O and small molecules on Ru, Rh and Ir, derived from measurements, the mean absolute error was 0.33 eV (29% of the mean size) in rev-vdW-DF2, 0.49 (43%) in r²SCAN+rVV10, 0.33 (29%) in optB88-vdW and 0.29 (25%) in RPBE. In rev-vdW-DF2, all of them were too strong. RPBE's error is mostly that of NH₃ and two alkanes, which it binds too weakly or not at all. In rev-vdW-DF2, 7 differences between them of over 0.2 eV (0.61 on average) were 25% off, and 100% had the right sign. So rev-vdW-DF2 missed our pass mark (0.2 eV and 25%, with differences under 50% off and 85% right in sign). Trends between faces are barely tested. No measured case had a halogen, a precursor or a large ligand, or was on Mo or a compound.", "A random 75 early fragments were searched again, about three times as hard and from another seed. In rev-vdW-DF2 that found a state over 0.1 eV lower (3% of a mean formation energy) in 6 of them, by at most 0.8 eV. The larger ones among them had had about 50 to 65 starts on PET-MAD, where later ones have 112."], "formation_energy_eV": {"reaction": "CH4(g) + NH3(g) → CH2NH2* + 1.5 H2(g)", "rev-vdW-DF2": 0.06, "r²SCAN+rVV10": 0.1, "optB88-vdW": 0.02, "RPBE": 0.7, "range": "0.68 eV, 309% of their mean size (0.08 eV without RPBE)", "signs": "too near zero to tell"}, "in_rev-vdW-DF2": {"bonded": "C to 1 Al; N to 1 Al", "bonds_to_the_slab_Å": {"C1–Al(s)": [2.05], "N4–Al(s)": [2.02]}, "own_bonds_Å": {"C1–H2": 1.1, "C1–H3": 1.1, "C1–N4": 1.51, "N4–H5": 1.03, "N4–H6": 1.03}, "bader_charge_e": -0.8, "bader_charges_e": {"C1": -0.34, "H2": 0.01, "H3": -0.0, "N4": -1.2, "H5": 0.37, "H6": 0.36}, "work_function_eV": {"clean": 4.21, "with_it": 3.7}, "largest_move_of_a_slab_atom_Å": 0.2, "poses_and_their_eV_above_it_on_the_structures_mesh": [["C to 1 Al; N to 1 Al", 0.0], ["C to 1 Al; N to 1 Al", 0.29], ["C to 1 Al; N to 1 Al", 0.34]], "structure_Å": "C1 0.00 0.00 1.96; H2 -0.79 0.73 2.19; H3 0.73 0.03 2.79; N4 -0.66 -1.36 1.90; H5 0.06 -2.09 2.02; H6 -1.33 -1.50 2.67; Al(s) 0.78 0.52 0.14; Al(s) -1.39 -1.69 0.05"}, "run_times": ["a search for a fragment's poses with the learned potential PET-MAD (90 atoms): 123 s on 16 vCPUs (AMD EPYC).", "relaxations with a learned potential, and not DFT (90 atoms): 12 s on one shared H100.", "rev-vdW-DF2 relaxation of a slab, 4 runs (84 to 90 atoms): 34 to 95 s each on 16 vCPUs (AMD EPYC, Intel Xeon).", "rev-vdW-DF2 single point on a slab, with a search for lower electronic states, 3 runs (84 to 90 atoms): 63 to 314 s each on 16 vCPUs (AMD EPYC, Intel Xeon).", "r²SCAN+rVV10 single point on a slab, with a search for lower electronic states, 2 runs (84 to 90 atoms): 99 to 114 s each on 16 vCPUs (AMD EPYC).", "optB88-vdW single point on a slab, with a search for lower electronic states, 2 runs (84 to 90 atoms): 42 to 56 s each on 16 vCPUs (AMD EPYC).", "RPBE single point on a slab, with a search for lower electronic states, 2 runs (84 to 90 atoms): 31 to 40 s each on 16 vCPUs (AMD EPYC, Intel Xeon).", "rev-vdW-DF2 force constants of an adsorbate by finite differences in the DFT code (90 atoms): 402 s on 16 vCPUs (AMD EPYC)."]}